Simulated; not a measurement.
{"formula": "Sr2Pd4GeAs3", "space_group": "P-4m2", "property": "plasma frequency and Fermi velocity", "method": {"name": "r²SCAN", "program": "The DFT code and BoltzTraP2 26.3.1", "known_error": "In our tests on 28 metals, its plasma frequencies missed the measured ones by 13% in the median and were mostly too high, most of all in the magnets Fe and FeSn, at 1.7 and 2.6 times the measured."}, "notes": ["BoltzTraP2 interpolated the bands from 660 irreducible k-points. The sums over the Fermi surface are at 300 K, without spin–orbit coupling. The plasma frequency is Drude's, unscreened. All electrons are taken to have one mean free path λ, which isn't calculated. Correlations that make electrons heavier are left out."], "values": {"plasma_frequency_eV": 4.36, "rms_fermi_velocity_1e5_m_per_s": 5.1, "resistivity_times_mean_free_path_1e-16_ohm_m2": 14.2, "lowest_plasma_frequency_eV": 3.62, "highest_plasma_frequency_eV": 4.68, "resistivity_times_mean_free_path_along_best_axis_1e-16_ohm_m2": 12.3, "resistivity_times_mean_free_path_along_worst_axis_1e-16_ohm_m2": 20.5}, "structure": {"cell": {"a": 4.399, "c": 10.268}, "sites": [["Sr", "2g", 0, 0.5, 0.2483], ["Pd", "1a", 0, 0, 0], ["Pd", "1b", 0.5, 0.5, 0], ["Pd", "2g", 0, 0.5, 0.625], ["Ge", "1c", 0.5, 0.5, 0.5], ["As", "1d", 0, 0, 0.5], ["As", "2g", 0, 0.5, 0.8696]], "relaxed_in": "r²SCAN", "starting_structure": "a calculated one from the Alexandria database"}, "ground_state": {"method": "r²SCAN", "program": "dft", "energy_above_hull_meV_per_atom": 46, "magnetic_order": "none"}, "notes_on_the_results": {"notes": ["The plasma frequency is 4.68 eV in the ab plane and 3.62 along c, with a root mean square of 4.36. On their own k-mesh, these sums have 0.55 states per eV and atom at the Fermi level.", "The resistivity times λ is 12.3 × 10⁻¹⁶ Ω m² in the ab plane and 20.5 along c, with a harmonic mean of 14.2."]}, "run_times": {"this_property": ["r²SCAN single point with band energies (10 atoms, 256 k-points, bands at 50 k-points): 32 s on 4 vCPUs (AMD EPYC).", "r²SCAN single point with band energies, 6 runs (10 atoms, 256 k-points): from 17 s (bands at 115 k-points) to 38 s (bands at 320 k-points) on 16 vCPUs (AMD EPYC), summing to 3.0 min.", "BoltzTraP2, band interpolation and Boltzmann transport, 4 runs (10 atoms, 6 bands): from 4 s (115 irreducible k-points) to 8 s (660 irreducible k-points) on 4 vCPUs (AMD EPYC), summing to 23 s.", "Together these used 51 vCPU-minutes."]}}